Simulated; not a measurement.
{"formula": "CuMgF5", "space_group": "C2/c", "property": "electric field gradients and quadrupole couplings", "method": {"name": "r²SCAN", "program": "dft", "known_error": "In our tests on 74 crystals, none a known magnet or with a U, 83 quadrupole couplings lay typically 10% from the measured ones, but small ones can be far off, and in four salts with nearly degenerate d orbitals Fe's Mössbauer splittings were mostly 1.6 to 3 times too large."}, "notes": ["The gradients are for atoms at rest. Vzz is the tensor's principal value of largest size. A coupling is the size of eQVzz/h, for the isotope's tabulated quadrupole moment Q (Stone, IAEA, INDC(NDS)-0833, 2021). A site's number counts its element's sites in the structure's order.", "The gradients are those of the magnetic state, whose order, uneven filling of the orbitals or slight distortion can give a site a gradient or an asymmetry that the structure's symmetry forbids. Where it makes a site's atoms differ, the largest is given. An NQR line leaves out the hyperfine field of that order, which would split it.", "The remaining notes are on the crystal's structure and ground state.", "r²SCAN can choose the wrong magnetic order, or give one to a crystal that really has none."], "caution": "The crystal's structure or ground state is in some doubt; see the notes after the results.", "values": {"sites": {"Cu": {"Vzz_1e21_V_per_m2": 5.43, "asymmetry": 0.5, "Vzz_axis": "towards a neighbouring F", "isotope": "63Cu", "quadrupole_coupling_size_MHz": 28.9, "highest_NQR_line_MHz": 15.0}, "Mg": {"Vzz_1e21_V_per_m2": -2.18, "asymmetry": 0.03, "isotope": "25Mg", "quadrupole_coupling_size_MHz": 10.5, "highest_NQR_line_MHz": 3.15}, "F1": {"Vzz_1e21_V_per_m2": 16.4, "asymmetry": 0.66}, "F2": {"Vzz_1e21_V_per_m2": 13.1, "asymmetry": 0.56}, "F3": {"Vzz_1e21_V_per_m2": 16.3, "asymmetry": 0.03}}}, "structure": {"cell": {"a": 8.3, "b": 6.04, "c": 7.161, "beta": 115.47}, "sites": [["Cu", "4a", 0, 0, 0], ["Mg", "4e", 0, 0.4666, 0.25], ["F", "4e", 0, 0.1008, 0.25], ["F", "8f", 0.0209, 0.3053, 0.9652], ["F", "8f", 0.2448, 0.0388, 0.6322]], "relaxed_in": "r²SCAN", "starting_structure": "a calculated one from the Materials Project"}, "ground_state": {"method": "r²SCAN", "program": "dft", "energy_above_hull_meV_per_atom": 57, "magnetic_order": "antiferromagnetic"}, "notes_on_the_results": {"notes": ["By Löwdin's projections, Cu's d orbitals hold 8.74 electrons, and dxy + dx²−y² − (dxz + dyz)/2 − dz² is +0.04, with z along the axis of Vzz. These counts move charge from anions to cations, so they compare only between sites with like neighbours, and to about 0.03 electron. A positive imbalance makes Vzz more positive, but uneven p orbitals, which aren't counted, often outweigh it.", "The remaining notes are on the crystal's structure and ground state.", "In its magnetic order, a distortion shifts atoms by up to 0.01 Å, which is averaged out in the structure that is given.", "Without a U, the gap in r²SCAN of a compound with moments on an open d shell can be several times too narrow."]}, "run_times": {"this_property": ["r²SCAN single point with electric field gradients (28 atoms, 144 k-points, spin-polarised): 71 s on 16 vCPUs (AMD EPYC).", "r²SCAN single point (28 atoms, 144 k-points, spin-polarised): 1.7 min on 16 vCPUs (AMD EPYC).", "Together these used 46 vCPU-minutes."]}}